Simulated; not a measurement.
{"formula": "HfMnPt2", "space_group": "P4/mmm", "property": "electric field gradients and quadrupole couplings", "method": {"name": "r²SCAN", "program": "dft", "known_error": "These runs use the DFT code's usual PAW data, as the ground state did."}, "notes": ["The gradients are for atoms at rest. Vzz is the tensor's principal value of largest size. A coupling is the size of eQVzz/h, for the isotope's tabulated quadrupole moment Q (Stone, IAEA, INDC(NDS)-0833, 2021).", "Spin–orbit coupling is left out, which can move the gradients at and beside Hf and Pt. In our tests it moved some heavy elements' by next to nothing, and Bi's in Bi₂Se₃ by over half.", "We haven't compared a gradient at Pt with measurement, so the known error doesn't cover it.", "The gradients are those of the magnetic state, whose order, uneven filling of the orbitals or slight distortion can give a site a gradient or an asymmetry that the structure's symmetry forbids. Where it makes a site's atoms differ, the largest is given. An NQR line leaves out the hyperfine field of that order, which would split it.", "The remaining notes are on the crystal's structure and ground state.", "r²SCAN can give a metal moments that are too large, or that the real one lacks, and can choose the wrong order."], "caution": "Some of these results are doubtful; see the notes after them.", "values": {"sites": {"Hf": {"Vzz_1e21_V_per_m2": 5.76, "asymmetry": 0.0, "isotope": "177Hf", "quadrupole_coupling_size_MHz": 470, "highest_NQR_line_MHz": 101}, "Mn": {"Vzz_1e21_V_per_m2": 1.26, "asymmetry": 0.0, "isotope": "55Mn", "quadrupole_coupling_size_MHz": 10.0, "highest_NQR_line_MHz": 3.01}, "Pt": {"Vzz_1e21_V_per_m2": -13.0, "asymmetry": 0.0, "Vzz_axis": "along c (towards a neighbouring Pt)"}}}, "structure": {"cell": {"a": 3.401, "c": 5.732}, "sites": [["Hf", "1a", 0, 0, 0], ["Mn", "1b", 0, 0, 0.5], ["Pt", "2h", 0.5, 0.5, 0.2561]], "relaxed_in": "r²SCAN", "starting_structure": "a calculated one from the Alexandria database"}, "ground_state": {"method": "r²SCAN", "program": "dft", "energy_above_hull_meV_per_atom": 67, "magnetic_order": "ferromagnetic"}, "notes_on_the_results": {"notes": ["By Löwdin's projections in the DFT code, Pt's d orbitals hold 8.99 electrons, and dxy + dx²−y² − (dxz + dyz)/2 − dz² is +0.09, with z along the axis of Vzz. These counts move charge from anions to cations, so they compare only between sites with like neighbours, and to about 0.03 electron. A positive imbalance makes Vzz more positive, but uneven p orbitals, which aren't counted, often outweigh it.", "The gradient at Pt is what is left of large parts that cancel.", "At Hf and Mn, a coarser mesh of k-points may change the gradient by up to a quarter, or by 0.04 × 10²¹ V/m² where it is small."]}, "run_times": {"this_property": ["r²SCAN single point with electric field gradients (4 atoms, 14,812 k-points, spin-polarised): 48 s on 16 vCPUs (Intel Xeon).", "r²SCAN single point with electric field gradients on a coarser k-mesh as a check (4 atoms, 5,780 k-points, spin-polarised): 4.0 min on 4 vCPUs (Intel Xeon).", "r²SCAN single point (4 atoms, 3,136 k-points, spin-polarised): 2.2 min on 4 vCPUs (Intel Xeon).", "Together these used 38 vCPU-minutes."]}}